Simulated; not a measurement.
{"material": "amorphous SiO₂/largely crystalline HfO₂ with an oxide layer of 75% Ti and 25% Te", "family": "dipole layers between amorphous silica and largely crystalline hafnia", "design": {"dopant": "Ti", "codopant": "Te", "share": 25}, "added_cations_1e14_per_cm2": {"Te": 1.81, "Ti": 5.44}, "method": "Learned potentials made this structure. NEP89 quenched the two films, and PET-MAD relaxed them, and then, with every mass set to 25 u, melted the middle of the stack at 5000 K, held it at 3200 K for 4.5 ps, cooled it to 1400 K in 9 ps and then to 100 K, and relaxed it. r²SCAN at 500 eV (PAW, Γ point, dipole correction) then relaxed it for up to 12 steps, towards 0.12 eV/Å. Atoms tagged 0 stayed where the potentials put them, and those tagged 2 moved as one body. The undoped stacks' and crystalline oxides' values were calculated beforehand in the DFT code, with the same PAW files. A threshold shift is the vacuum step of a blank, which is the same stack with a layer of HfO₂, less this stack's.", "check_against_measurements": "This method missed its check: for six elements, differences between mean shifts were 0.32 V off, where 0.25 was allowed and predicting no change gives 0.44. That supports a large change's direction, and not its size. The other quantities are unchecked. No measured shift was compared for Te. Measured with Ti alone, in other stacks: about +0.25 V for 1 nm of its oxide (Maeng et al., Applied Physics Letters 96, 082905, 2010).", "limits": "There is no silicon channel, gate metal or fixed charge, and the layer was put at the interface by hand. The potentials have no explicit long-range electrostatics. PET-MAD's energies favour large dipoles more than r²SCAN's do, so it probably exaggerates differences between layers. The slab's free faces can set its gap. The melt's height is fixed by an assumed volume for each oxide, which the added thickness mostly repeats.", "note": "This is one small glass. Its step scatters from glass to glass by 0.6 to 1.2 V, depending on the layer, so only the mean of many is a prediction. A state's shares are as the DFT code divides it among the atoms, and another division would give other shares.", "zero_of_the_shifts": "The blank only adds HfO₂ to HfO₂, which should shift nothing, yet its vacuum step lies 0.26 ± 0.05 V from that of the stack with no layer, for an unknown cause. So the zero of these shifts is unsure by about that much, and those from the blank were mostly more negative than the measured ones.", "threshold_shift_of_all_cells_V": {"mean": -0.373, "standard_error": 0.063, "cells": 126, "mean_from_the_stack_with_no_layer": -0.104}, "r2SCAN": {"vacuum_step_hafnia_less_silica_eV": -1.487, "slab_gap_eV": 3.174, "highest_filled_state_shares": {"O": 0.95, "Si": 0.0, "Hf": 0.03, "Ti": 0.01, "Te": 0.01}, "lowest_empty_state_shares": {"O": 0.23, "Si": 0.0, "Hf": 0.04, "Ti": 0.73, "Te": 0.0}, "threshold_shift_V": -0.215, "largest_force_left_eV_per_angstrom": 0.089, "dopants": {"Te": {"effective_coordination_number": 3.74, "oxygen_bond_angstrom": 1.978, "share_of_its_oxygens_on_Si": 0.11, "share_of_its_oxygens_on_Hf": 0.78}, "Ti": {"effective_coordination_number": 4.53, "oxygen_bond_angstrom": 1.883, "share_of_its_oxygens_on_Si": 0.23, "share_of_its_oxygens_on_Hf": 0.68}}, "Si_O_Si_bridges": 43, "oxygens_on_one_Si": 10, "O_O_bonds": 0}, "structure_from_the_learned_potentials": {"cell_angstrom": [10.5, 10.5, 29.0], "elements": "O O O O O Si Si Si Si O Si Si O O O O O O O O Si Si O O Si Si O O O O Si O O Si Si O O Si O O Si Si Si Si O Si O O O O O O Si Si O O O Si O O O O O Si O O O O O Si O O Hf O Hf Hf Hf Hf O O O O O O O O O O O Hf O O O O O O O O O O O O O O Hf Hf Hf O O O O O Hf Hf Hf O O O O O Hf Hf Hf Hf Hf Hf O Hf O Hf Hf O O O O O Hf Hf O O Hf O O O O Ti O O O Ti Te O Te O Ti O O O O O Ti O O Ti O Ti O O", "tags": "011010011110010011100101011000111100001111111011100001110000000000111001221111211121211221222121121212211212212121211212122122221122111121222112111111111111111111111111", "positions_angstrom": [[1.5, 6.109, 8.532], [3.334, 1.891, 17.652], [2.631, 9.034, 12.518], [9.453, 1.032, 5.205], [0.345, 3.614, 15.248], [4.208, 8.184, 6.21], [9.647, 2.476, 6.0], [9.538, 2.853, 14.557], [1.73, 7.685, 12.789], [2.306, 1.634, 9.83], [7.285, 3.616, 9.413], [3.072, 6.487, 8.398], [7.533, 4.379, 7.901], [6.901, 5.872, 12.848], [8.498, 3.562, 5.586], [2.8, 2.696, 7.524], [2.626, 4.228, 10.504], [8.928, 1.17, 12.024], [5.621, 3.402, 12.952], [9.347, 2.106, 7.563], [7.524, 4.675, 6.314], [9.434, 2.681, 11.612], [7.769, 8.031, 7.643], [4.484, 5.474, 12.035], [6.704, 9.218, 7.673], [0.236, 7.089, 8.883], [0.544, 8.503, 9.712], [3.265, 4.152, 5.439], [8.193, 6.123, 5.93], [9.105, 8.671, 5.403], [2.074, 2.768, 10.964], [0.502, 2.757, 11.256], [9.153, 0.506, 9.671], [5.939, 4.769, 12.087], [9.963, 10.041, 5.716], [0.976, 9.902, 5.197], [5.645, 8.907, 6.488], [2.952, 1.328, 8.388], [6.508, 2.218, 9.048], [8.191, 2.972, 15.407], [9.974, 8.088, 10.937], [3.209, 5.632, 11.09], [8.29, 0.111, 10.993], [7.06, 6.637, 14.293], [8.63, 3.284, 10.315], [2.338, 2.895, 5.967], [10.219, 8.361, 17.157], [3.658, 6.605, 9.884], [6.42, 4.477, 10.529], [3.351, 7.867, 7.563], [0.69, 3.065, 5.835], [9.98, 10.101, 7.338], [4.397, 5.188, 6.078], [5.951, 0.656, 9.342], [5.978, 9.475, 9.074], [4.5, 0.622, 13.589], [5.934, 4.643, 5.874], [2.359, 10.478, 5.812], [3.961, 5.355, 7.646], [3.424, 9.337, 5.39], [2.252, 0.192, 7.444], [2.692, 1.472, 5.217], [4.458, 0.77, 8.652], [8.807, 7.499, 6.536], [10.143, 7.243, 7.4], [4.354, 6.725, 5.463], [0.185, 7.993, 12.386], [9.273, 3.423, 13.05], [6.711, 0.468, 10.818], [9.003, 0.622, 8.12], [7.481, 0.161, 7.69], [2.052, 6.364, 11.922], [3.92, 4.962, 23.375], [5.07, 3.211, 23.799], [7.436, 8.302, 19.431], [5.717, 8.475, 16.593], [8.873, 5.036, 19.811], [0.385, 8.468, 19.194], [10.319, 3.22, 23.803], [9.003, 9.636, 18.886], [3.925, 6.26, 19.618], [0.798, 10.359, 20.08], [2.627, 3.218, 23.75], [4.392, 10.072, 16.299], [5.39, 4.962, 21.986], [7.642, 7.729, 17.302], [9.216, 2.908, 19.955], [5.389, 8.464, 21.983], [10.316, 10.219, 23.798], [1.276, 1.575, 15.852], [7.874, 10.218, 23.749], [7.916, 8.467, 21.792], [5.39, 1.465, 21.981], [5.513, 2.571, 16.031], [2.625, 10.215, 23.746], [10.127, 1.333, 14.757], [1.584, 2.92, 20.066], [2.669, 1.47, 21.791], [3.967, 3.706, 19.87], [2.667, 8.469, 21.786], [9.199, 7.084, 19.599], [5.067, 10.214, 23.796], [5.064, 6.712, 23.798], [0.74, 2.741, 17.524], [7.047, 4.103, 16.541], [1.255, 10.22, 22.273], [3.61, 1.713, 19.681], [7.918, 4.966, 21.794], [10.315, 6.716, 23.799], [7.439, 4.719, 18.49], [7.873, 6.72, 23.749], [0.406, 0.356, 17.401], [6.508, 3.214, 22.274], [7.435, 1.553, 19.686], [1.258, 3.22, 22.275], [3.886, 10.313, 20.01], [6.656, 6.546, 20.211], [7.919, 1.47, 21.792], [6.859, 10.181, 20.214], [7.877, 3.218, 23.75], [2.258, 5.003, 19.596], [3.917, 8.463, 23.372], [9.168, 8.467, 23.377], [5.516, 4.939, 19.466], [6.504, 6.714, 22.274], [9.171, 4.966, 23.378], [2.623, 6.719, 23.742], [3.923, 1.464, 23.374], [1.359, 6.802, 20.206], [0.158, 1.711, 19.165], [6.506, 10.215, 22.273], [0.139, 8.469, 21.987], [0.186, 4.913, 18.884], [6.562, 3.289, 20.283], [2.222, 8.526, 18.485], [3.966, 7.38, 16.469], [9.171, 1.469, 23.378], [3.685, 8.378, 19.703], [0.141, 1.473, 21.987], [2.668, 4.964, 21.789], [1.253, 6.718, 22.27], [8.674, 1.465, 18.045], [5.58, 1.576, 18.772], [0.139, 4.968, 21.985], [6.595, 5.538, 15.394], [4.167, 2.401, 13.6], [5.15, 4.526, 17.518], [2.083, 7.356, 14.344], [6.208, 7.966, 14.664], [2.653, 6.391, 15.845], [9.06, 10.26, 17.035], [5.472, 8.362, 18.658], [3.52, 9.561, 14.232], [6.727, 10.348, 17.003], [3.762, 3.696, 16.563], [2.014, 10.428, 14.896], [9.059, 5.137, 16.753], [2.461, 4.789, 17.508], [0.745, 6.242, 16.323], [9.682, 6.654, 10.108], [9.249, 6.971, 16.382], [2.928, 2.445, 12.311], [8.675, 9.044, 11.204], [0.338, 4.559, 16.989], [8.627, 7.044, 14.685], [5.252, 1.026, 17.013], [3.026, 2.49, 15.121], [3.563, 4.935, 15.224]]}, "structure_after_r2SCAN": {"cell_angstrom": [10.5, 10.5, 29.0], "elements": "O O O O O Si Si Si Si O Si Si O O O O O O O O Si Si O O Si Si O O O O Si O O Si Si O O Si O O Si Si Si Si O Si O O O O O O Si Si O O O Si O O O O O Si O O O O O Si O O Hf O Hf Hf Hf Hf O O O O O O O O O O O Hf O O O O O O O O O O O O O O Hf Hf Hf O O O O O Hf Hf Hf O O O O O Hf Hf Hf Hf Hf Hf O Hf O Hf Hf O O O O O Hf Hf O O Hf O O O O Ti O O O Ti Te O Te O Ti O O O O O Ti O O Ti O Ti O O", "tags": "011010011110010011100101011000111100001111111011100001110000000000111001221111211121211221222121121212211212212121211212122122221122111121222112111111111111111111111111", "positions_angstrom": [[1.5, 6.109, 8.532], [3.35, 1.61, 17.44], [2.529, 8.879, 12.34], [9.453, 1.032, 5.205], [0.414, 3.439, 15.099], [4.208, 8.184, 6.21], [9.647, 2.476, 6.0], [9.606, 2.676, 14.424], [1.635, 7.545, 12.684], [2.26, 1.572, 9.81], [7.219, 3.598, 9.359], [3.072, 6.487, 8.398], [7.533, 4.379, 7.901], [6.886, 5.728, 12.669], [8.498, 3.562, 5.586], [2.8, 2.696, 7.524], [2.632, 4.166, 10.382], [8.903, 1.176, 11.996], [5.581, 3.264, 12.776], [9.347, 2.106, 7.563], [7.524, 4.675, 6.314], [9.387, 2.686, 11.546], [7.769, 8.031, 7.643], [4.393, 5.386, 12.033], [6.704, 9.218, 7.673], [0.222, 7.07, 8.883], [0.507, 8.472, 9.735], [3.265, 4.152, 5.439], [8.193, 6.123, 5.93], [9.105, 8.671, 5.403], [2.006, 2.754, 10.876], [0.429, 2.789, 11.104], [9.15, 0.499, 9.669], [5.847, 4.67, 11.968], [9.963, 10.041, 5.716], [0.976, 9.902, 5.197], [5.645, 8.907, 6.488], [2.952, 1.328, 8.388], [6.503, 2.185, 8.977], [8.272, 2.692, 15.306], [9.899, 8.039, 10.916], [3.162, 5.56, 11.028], [8.27, 0.105, 10.978], [7.085, 6.427, 14.13], [8.527, 3.298, 10.31], [2.338, 2.895, 5.967], [10.217, 8.149, 16.946], [3.662, 6.582, 9.883], [6.261, 4.439, 10.395], [3.351, 7.867, 7.563], [0.69, 3.065, 5.835], [9.98, 10.101, 7.338], [4.397, 5.188, 6.078], [5.945, 0.642, 9.321], [5.972, 9.463, 9.067], [4.423, 0.469, 13.271], [5.934, 4.643, 5.874], [2.359, 10.478, 5.812], [3.961, 5.355, 7.646], [3.424, 9.337, 5.39], [2.252, 0.192, 7.444], [2.692, 1.472, 5.217], [4.458, 0.77, 8.652], [8.807, 7.499, 6.536], [10.143, 7.243, 7.4], [4.354, 6.725, 5.463], [0.076, 7.874, 12.376], [9.297, 3.406, 12.998], [6.698, 0.478, 10.798], [9.003, 0.622, 8.12], [7.481, 0.161, 7.69], [1.923, 6.237, 11.788], [3.918, 4.678, 23.169], [5.068, 2.927, 23.594], [7.431, 8.038, 19.226], [5.716, 8.252, 16.411], [8.905, 4.764, 19.633], [0.386, 8.206, 18.981], [10.317, 2.937, 23.598], [8.994, 9.376, 18.668], [3.946, 5.98, 19.424], [0.79, 10.079, 19.873], [2.625, 2.935, 23.545], [4.435, 9.849, 16.039], [5.388, 4.679, 21.78], [7.642, 7.476, 17.104], [9.228, 2.642, 19.786], [5.387, 8.18, 21.778], [10.314, 9.936, 23.593], [1.339, 1.325, 15.69], [7.872, 9.934, 23.544], [7.914, 8.184, 21.586], [5.388, 1.182, 21.775], [5.556, 2.352, 15.844], [2.623, 9.932, 23.541], [10.236, 1.168, 14.528], [1.591, 2.65, 19.872], [2.667, 1.187, 21.586], [3.987, 3.422, 19.664], [2.665, 8.186, 21.581], [9.215, 6.817, 19.376], [5.065, 9.931, 23.59], [5.062, 6.429, 23.593], [0.756, 2.5, 17.346], [7.095, 3.86, 16.364], [1.253, 9.937, 22.068], [3.619, 1.431, 19.464], [7.916, 4.683, 21.588], [10.313, 6.433, 23.594], [7.479, 4.424, 18.313], [7.871, 6.437, 23.544], [0.415, 0.111, 17.204], [6.506, 2.931, 22.068], [7.436, 1.276, 19.485], [1.256, 2.937, 22.07], [3.891, 10.027, 19.809], [6.676, 6.27, 20.008], [7.917, 1.186, 21.587], [6.859, 9.907, 20.009], [7.875, 2.934, 23.545], [2.278, 4.729, 19.41], [3.915, 8.18, 23.166], [9.166, 8.184, 23.172], [5.538, 4.662, 19.277], [6.502, 6.43, 22.069], [9.169, 4.683, 23.172], [2.621, 6.436, 23.537], [3.921, 1.18, 23.169], [1.379, 6.534, 20.002], [0.161, 1.467, 18.969], [6.504, 9.932, 22.068], [0.137, 8.186, 21.782], [0.211, 4.642, 18.714], [6.564, 3.002, 20.086], [2.222, 8.249, 18.271], [3.975, 7.149, 16.298], [9.169, 1.186, 23.173], [3.67, 8.094, 19.508], [0.139, 1.189, 21.782], [2.666, 4.681, 21.584], [1.251, 6.435, 22.065], [8.693, 1.214, 17.865], [5.585, 1.309, 18.575], [0.137, 4.685, 21.78], [6.647, 5.28, 15.19], [4.135, 2.256, 13.414], [5.188, 4.306, 17.324], [2.071, 7.191, 14.208], [6.224, 7.741, 14.511], [2.658, 6.183, 15.673], [9.074, 10.024, 16.836], [5.473, 8.091, 18.466], [3.551, 9.384, 13.957], [6.749, 10.104, 16.838], [3.797, 3.492, 16.371], [2.079, 10.2, 14.726], [9.081, 4.912, 16.566], [2.483, 4.533, 17.322], [0.77, 6.032, 16.202], [9.618, 6.625, 10.059], [9.249, 6.744, 16.208], [2.806, 2.429, 12.249], [8.628, 9.03, 11.181], [0.364, 4.333, 16.816], [8.651, 6.827, 14.502], [5.271, 0.792, 16.8], [3.071, 2.269, 14.969], [3.586, 4.728, 15.043]]}, "run_times": ["melt and quench of 2 cells with the learned potential PET-MAD, 64 runs (168 atoms): 2,744 to 5,994 s each on 4 vCPUs (AMD EPYC, Intel Xeon).", "r²SCAN relaxation, 128 runs (168 atoms): 97 to 1,153 s each on 16 vCPUs (AMD EPYC, Intel Xeon).", "HSE06 single point, 4 runs (168 atoms): 422 to 689 s each on 16 vCPUs (AMD EPYC, Intel Xeon)."]}